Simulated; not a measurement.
{"defect": "a vacancy of O", "place": "5.3 Å into the amorphous Al₂O₃ from interface 2, ZnO(11-20) over amorphous Al₂O₃", "stack": "amorphous Al₂O₃ on ZnO(11-20)", "series": ["the O vacancy in a stack of amorphous Al₂O₃ on ZnO(11-20), by its depth at interface 2, ZnO(11-20) over amorphous Al₂O₃"], "model": "The clean cell has 253 atoms and is 11.2 × 10.4 Å in the plane. It repeats 13 Å of ZnO and 12 Å of amorphous Al₂O₃, with no vacuum. The periodic stack has 13 Å of ZnO(11-20), at its own lattice, and 12 Å of amorphous Al₂O₃, with two abrupt interfaces and no hydrogen. The glass was melted and quenched between the crystal's faces, with springs to keep the crystal whole, on the learned potential NEP89, and then annealed on the learned potential PET-MAD, while a restraint kept the layers from polarising along the normal. This one was chosen from 8 that r²SCAN relaxed, by their energies, gaps, built-in fields and odd coordinations. r²SCAN aged it by keeping whichever of 210 local disturbances lowered it without ordering the glass further, and relaxed its atoms and its period. One that lowered it by 0.3 eV, at rough settings, wasn't kept. It is one model of many possible local structures. The disorder of so small a cell leaves a built-in field of about 0.7 V/nm in the film, in HSE06, which shifts its levels with depth.", "method": "Plane-wave PAW DFT in our DFT code, with waves that fade out about a cutoff of 510 eV and end at 561, the one k-point (¼, ¼, ¼) and 0.01 eV of Gaussian smearing. The meta-GGA r²SCAN and the screened hybrid HSE06 each relaxed all the atoms, at a fixed lattice. The learned potential PET-MAD, which knows no charge, relaxed 52 starts near this site and proposed 14 forms. Rough neutral single points, and then the relaxed states' orbitals, suggested which charges could be stable with the Fermi level between about -0.3 and 4.1 eV on HSE06's scale below. No charge past ±4 was tried, nor past ±2 in a cell that differs from the clean one only by an O atom or an added H. r²SCAN relaxed the likeliest forms, and some that were built by rule, with the charge +2, +1, 0, −1 or −2. In each charge that it held, it also relaxed any new form among the lowest two that another learned potential found from those forms and 32 or more distortions. That search had two rounds, whose starts and forms are counted together, repeats included. The second had more and other distortions, and handed up to twice as many forms to r²SCAN. In the end, in the model of the images, one Gaussian and its dipole were replaced, unless that gave a lower energy, by three Gaussian charges of either sign, at the defect's centre and 4 Å above and below it, which add up to its own and are fitted to the far atoms' potential. The forms were then ranked again. HSE06 relaxed the lowest of them and further starts, with the charge +2, +1 or 0. Each charge's lowest state was then solved again, in every functional, with a free spin and a search for lower electronic states. A charge counts only if it stays at the defect. Its periodic images are removed by this study's own solution of Komsa and Pasquarello's model, with a Gaussian charge and a fitted dipole between layers of calculated permittivity, lined up at the far atoms. As a check, HSE06 relaxed each state again in a cell of twice the area, without that search. A layer's band edges are calculated apart, in the same functional on a k-mesh, and lined up by the potential at its inner atoms. They are the bulk material's, and lack a thin layer's confinement, though a monolayer's are those of the lone sheet. A crystal's have r²SCAN's shift from spin–orbit coupling, which nothing else has, and a glass's lie in the tails of its bands. No energy has vibrations or temperature.", "known_errors": "Against 10 measured levels of dangling bonds at Si and SiC under SiO₂, HSE06 was 0.58 eV off on average (28% of the gap). That failed our check, as it did no better between like cases than predicting no change. On Si its +1/0 levels were on average 0.31 eV too low (28%), and its 0/−1 levels 0.13 eV too high (12%). On SiC those of a C adatom over a second-layer C, which may not be the measured centre, were 2.01 eV too high (62%). Against 46 measured levels of main-group defects in bulk crystals, placed in the middle of such stacks' channels, HSE06 gave a value for 43, and was 0.13 eV off on average (7% of the gap). That missed our marks, but beat predicting no change between like cases. Against 24 measured levels of transition metals placed likewise, HSE06 was 0.18 eV off on average (13% of the gap). That passed our check. Against 9 measured levels in insulators, which are less surely assigned, HSE06 gave a value for 7, and was 0.54 eV off on average (8% of the insulator's calculated gap), mostly too low. That missed our marks, but beat predicting no change between like cases. Against 36 measured valence offsets at insulators, HSE06 was 0.73 eV off on average (36% of their size), mostly too low. That missed our marks, but beat predicting no change between like cases. HSE06's isotropic hyperfine couplings were a median of 22% from 9 measured ones. That missed our marks, but beat predicting no change between like cases. This stack's HSE06 barrier for holes from ZnO into amorphous Al₂O₃, as a mean over its interfaces, is 0.93 eV (85%) under the median of 2 laboratories' measurements. A 4×4 k-mesh moved r²SCAN's formation energies of seven defects by up to 0.03 eV (about 1%) in a stack on Si that is 12 Å wide, and a Si vacancy's by 0.18 eV (about 5%) in one of 11 Å. The search for forms had one round unless the method says two, and it can miss a lower one, above all in a glass. After one round, a harder search put some charge over 0.1 eV lower in r²SCAN in 18 of 70 random defects, by 0.55 eV on average (19% of those formation energies) and up to 1.3. After two, a third round did so in 8 of 50 others, by 0.47 eV on average (23% of those formation energies) and up to 1.0. A state with fewer than two unpaired electrons had our DFT code's light search for lower electronic states, and its standard one lowered none of 180 such states. In 139 defects, VASP's r²SCAN levels on the same structures differed by 0.02 eV on average (0.8% of the first layer's HSE06 gap).", "notes": ["In r²SCAN charge +2 lies 0.41 eV lower, by its relaxation alone, once the defect has moved to a site nearby, which isn't counted here.", "In HSE06's charge +2 the atoms that have moved or rebonded reach nearly or right across the cell, so that form may need its own periodic images. ", "No vacancy was annealed. An ionic glass can close up around an ionised one, so charge +2 may reach lower forms, which would raise its levels. In two bulk cells of amorphous IGZO, anneals gained 0.5 to 0.9 eV, though much of that may have been the glass's own ageing.", "The defect may have further levels in its own layer's wider gap, since a charge whose orbital lies in the bands of ZnO can't be kept on it here.", "At a level outside the gap of ZnO, one of the two charges would in time give its carrier to those bands. It stays at the defect here, since this thin cell's gap is wider or its own atoms hold it."], "conventions": "Edges, levels and orbitals count from each functional's own valence edge of ZnO, where that layer comes nearest to the defect. A formation energy has the Fermi level there, and exchanges atoms with O₂ molecules. Atoms keep their numbers in the clean stack. The near atoms' places count from the defect's centre, with z across the layers. Each is at its periodic image nearest that, so a bond may cross the cell's edge. An IAO charge is an atom's charge in our DFT code's intrinsic atomic orbitals. A distortion includes any shift of whole layers against each other, which so small a cell can exaggerate.", "the_site_in_the_clean_stack_in_HSE06": {"atoms": [{"atom": "O230", "bonds_angstrom": ["Al 1.785", "Al 1.787", "Al 1.883"], "bond_angles_degrees": [111.5, 116.0, 131.5], "iao_charge": -0.9}], "distances_between_its_neighbours_angstrom": [3.03, 3.11, 3.26]}, "band_edges_eV": {"HSE06": {"ZnO": {"valence": 0.0, "conduction": 2.52}, "amorphous Al₂O₃": {"valence": -0.26, "conduction": 5.18}}, "HISS": {"ZnO": {"valence": 0.0, "conduction": 3.44}, "amorphous Al₂O₃": {"valence": -0.34, "conduction": 6.16}}, "TASK": {"ZnO": {"valence": 0.0, "conduction": 2.21}, "amorphous Al₂O₃": {"valence": -0.45, "conduction": 5.67}}, "r²SCAN": {"ZnO": {"valence": 0.0, "conduction": 1.24}, "amorphous Al₂O₃": {"valence": -0.36, "conduction": 4.02}}, "G₀W₀ from HSE06, in the bulk crystal, on HSE06's scale, with no like correction to the defect's levels": {"known_error": "G₀W₀'s edges aren't shown to be better than the hybrids'. It has no vertex terms or vibrations, its gap of Si is 1.41 eV, or 26% over the 1.12 measured at room temperature, and a start from r²SCAN made seven crystals' gaps 6 to 15% narrower.", "ZnO": {"valence": -1.18, "conduction": 2.63}}}, "lowest held charges as the Fermi level rises through the gap of ZnO": {"HSE06": ["+2"], "HISS": ["+2"], "TASK": ["+2"], "r²SCAN": ["+2"]}, "charge_transition_levels": [{"charges": "+2/+1", "against ZnO": {"over the conduction edge": ["HSE06", "HISS", "TASK", "r²SCAN"]}, "in_HSE06": {"both_charges_can_be_the_lowest": false, "mass_weighted_distortion_angstrom_root_u": 14.3, "note": "The two charges differ in their bonds, so the distortion and any relaxation energy include that rebonding, which may have a barrier.", "from the edges of ZnO, eV": {"under_conduction": -1.67}, "from the edges of amorphous Al₂O₃, eV": {"over_valence": 4.45, "under_conduction": 0.99}, "at the fixed atoms of charge +1": {"vertical_level_eV": 1.32, "relaxation_energy_eV": 2.87}}}, {"charges": "+2/0", "eV": {"HSE06": 3.31, "HISS": 3.94, "TASK": 2.89, "r²SCAN": 2.4}, "against ZnO": {"over the conduction edge": ["HSE06", "HISS", "TASK", "r²SCAN"]}, "in_HSE06": {"both_charges_can_be_the_lowest": true, "mass_weighted_distortion_angstrom_root_u": 17.1, "note": "The two charges differ in their bonds, so the distortion and any relaxation energy include that rebonding, which may have a barrier.", "from the edges of ZnO, eV": {"over_valence": 3.31, "under_conduction": -0.78}, "from the edges of amorphous Al₂O₃, eV": {"over_valence": 3.56, "under_conduction": 1.88}}}, {"charges": "+1/0", "eV": {"HSE06": 2.42, "HISS": 3.03, "TASK": 1.86, "r²SCAN": 1.61}, "against ZnO": {"in the gap": ["HSE06", "HISS", "TASK"], "over the conduction edge": ["r²SCAN"]}, "in_HSE06": {"both_charges_can_be_the_lowest": false, "mass_weighted_distortion_angstrom_root_u": 6.0, "note": "The two charges differ in their bonds, so the distortion and any relaxation energy include that rebonding, which may have a barrier.", "from the edges of ZnO, eV": {"over_valence": 2.42, "under_conduction": 0.1}, "from the edges of amorphous Al₂O₃, eV": {"over_valence": 2.68, "under_conduction": 2.76}, "at the fixed atoms of charge 0": {"vertical_level_eV": 0.69, "relaxation_energy_eV": 1.73}, "eV in a cell of twice the area": 2.38}}], "charge_states": [{"charge": "+2", "in_HSE06": {"net_spin_moment_mu_B": 0, "atoms": [{"atom": "Al167", "bonds_angstrom": {"O209": 1.763, "O215": 1.774, "O242": 1.792, "O219": 1.855}, "bond_angles_degrees": [90.8, 95.8, 106.7, 108.1, 117.5, 130.6], "iao_charge": 1.38, "iao_charge_in_the_clean_stack": 1.36}, {"atom": "Al129", "bonds_angstrom": {"O249": 1.751, "O213": 1.776, "O115": 1.795, "O225": 1.809}, "bond_angles_degrees": [92.1, 104.2, 112.9, 114.3, 115.3, 116.2], "iao_charge": 1.36, "iao_charge_in_the_clean_stack": 1.37}, {"atom": "Al155", "bonds_angstrom": {"O119": 1.742, "O127": 1.785, "O206": 1.829, "O219": 1.868}, "bond_angles_degrees": [93.0, 99.3, 107.2, 112.3, 120.6, 124.5], "iao_charge": 1.37, "iao_charge_in_the_clean_stack": 1.33}, {"atom": "Zn3", "bonds_angstrom": {"O112": 2.021, "O126": 2.042, "O216": 2.066, "O208": 2.181}, "bond_angles_degrees": [76.1, 83.7, 100.6, 104.6, 123.3, 173.9], "iao_charge": 1.49, "iao_charge_in_the_clean_stack": 1.51}, {"atom": "O225", "bonds_angstrom": {"Al169": 1.783, "Al129": 1.809, "Al161": 1.992}, "bond_angles_degrees": [86.5, 120.9, 123.6], "iao_charge": -0.92, "iao_charge_in_the_clean_stack": -1.0}, {"atom": "Zn4", "bonds_angstrom": {"O182": 1.936, "O107": 1.96, "O245": 1.968, "O216": 2.287}, "bond_angles_degrees": [87.3, 90.0, 107.3, 109.9, 125.8, 129.9], "iao_charge": 1.49, "iao_charge_in_the_clean_stack": 1.48}, {"atom": "O228", "bonds_angstrom": {"Al161": 1.741, "Zn15": 1.96, "Zn5": 2.015}, "bond_angles_degrees": [105.1, 117.1, 128.7], "iao_charge": -1.18, "iao_charge_in_the_clean_stack": -1.25}, {"atom": "Al140", "bonds_angstrom": {"O243": 1.732, "O234": 1.745, "O123": 1.761, "O220": 1.795}, "bond_angles_degrees": [91.1, 104.6, 110.1, 110.1, 116.4, 120.2], "iao_charge": 1.35, "iao_charge_in_the_clean_stack": 1.33}], "distances_across_the_defect_angstrom": {"Al167–Al155": 3.24, "Al167–Al129": 4.16, "Al129–Al155": 4.63}, "new_bonds_angstrom": {"Zn4–O216": 2.29, "Al129–O225": 1.81, "Al133–O222": 2.05, "Al136–O188": 2.13, "Al144–O186": 1.89, "Al148–O221": 1.98, "Al150–O224": 2.04, "Al151–O194": 1.85, "Al155–O206": 1.83, "Al162–O183": 2.07, "Al167–O219": 1.86, "Al178–O215": 1.94}, "broken_bonds_angstrom": {"Zn3–O225": 3.29, "Zn4–O228": 3.45, "Al140–O215": 2.97, "Al151–O219": 3.39, "Al155–O186": 3.28}, "largest_move_of_a_host_atom_angstrom": {"within 5 Å": 1.32, "beyond": 0.78}, "included_correction_for_periodic_images_eV": 0.52, "near_atoms_angstrom": {"O219": [0.3, -1.0], "Al167": [1.5, -0.7, -0.44], "Al155": [-1.07, 0.19, -2.21], "Al132": [0.9, 2.32, -0.65], "O242": [1.94, -1.23, 1.22], "O213": [0.44, 0.54, 2.62], "O215": [1.18, -2.15, -1.41], "Al129": [-0.58, 1.89, 2.07], "O119": [-2.22, 1.21, -1.38], "O249": [0.16, 2.94, 0.88], "O186": [-2.08, -2.28, -0.29], "O115": [-2.26, 1.42, 1.63], "O209": [2.8, -0.23, -1.52], "Al166": [0.94, -1.24, 2.89], "O116": [2.61, 2.02, -0.42], "O127": [-1.38, -1.5, -2.68], "Al158": [-3.18, 1.47, 0.06], "O206": [-0.79, 0.92, -3.86], "O220": [0.95, 3.63, -1.81], "Al161": [0.19, 1.03, 4.41], "O225": [-0.38, 2.77, 3.64], "O182": [0.32, -0.79, 4.7], "O123": [0.16, -4.83, 0.05], "O243": [0.8, -4.5, -2.83], "Al140": [1.28, -5.11, -1.29], "O234": [2.99, -4.88, -1.06], "O228": [1.29, 1.52, 5.66], "Al169": [-1.67, 3.73, 4.4], "Zn4": [1.38, -1.92, 5.85], "O126": [2.55, 4.66, 4.04], "Zn5": [3.26, 1.15, 5.83], "O245": [3.34, -1.84, 6.06], "Zn3": [1.66, 4.17, 5.81], "O216": [1.46, -4.2, 6.01], "O208": [3.58, 3.14, 5.89], "Zn15": [0.61, 1.5, 7.5], "O107": [0.53, -1.93, 7.62], "O112": [0.67, 3.54, 7.46]}}, "higher_forms_without_the_electronic_search": {"r²SCAN": [{"eV_higher": 0.38, "net_spin_moment_mu_B": 0, "new_bonds_angstrom": {"O113–Al164": 2.11, "O116–Al167": 1.74, "Al129–O225": 1.81, "Al136–O188": 2.07, "Al144–O186": 1.86, "Al148–O221": 2.0, "Al150–O224": 2.15, "Al162–O183": 1.99, "Al164–O222": 2.08, "Al167–O181": 1.88, "Al168–O244": 2.2, "Al178–O215": 1.83}, "broken_bonds_angstrom": {"Zn1–O183": 2.51, "Zn3–O225": 3.24, "Zn4–O228": 3.57, "O116–Al164": 3.44, "Al155–O186": 3.42, "Al167–O215": 3.4}}, {"eV_higher": 0.42, "net_spin_moment_mu_B": 0, "new_bonds_angstrom": {"Zn3–O228": 2.07, "Zn4–O216": 2.05, "Al129–O225": 1.83, "Al144–O186": 1.9, "Al147–O216": 2.2, "Al148–O221": 2.03, "Al155–O206": 1.83, "Al156–O190": 2.01, "Al167–O237": 1.91}, "broken_bonds_angstrom": {"Zn3–O216": 2.94, "Zn3–O225": 3.1, "Zn4–O228": 3.43, "Al155–O186": 3.49}}, {"eV_higher": 0.78, "net_spin_moment_mu_B": 0, "new_bonds_angstrom": {"Zn3–O228": 2.07, "Zn4–O216": 2.05, "Al129–O225": 1.84, "Al147–O216": 2.12, "Al155–O206": 1.98, "Al156–O190": 1.99, "Al167–O237": 1.93}, "broken_bonds_angstrom": {"Zn3–O216": 2.99, "Zn3–O225": 3.12, "Zn4–O228": 3.39}}]}}, {"charge": "+1", "formation_energy_eV": {"HSE06": 3.59, "HISS": 3.68, "r²SCAN": 4.76}, "in_HSE06": {"net_spin_moment_mu_B": 1, "atoms": [{"atom": "Al167", "bonds_angstrom": {"O215": 1.786, "O242": 1.812, "O209": 1.817, "O219": 1.913}, "bond_angles_degrees": [89.0, 91.7, 100.0, 105.4, 109.6, 146.8], "iao_charge": 1.22, "iao_charge_in_the_clean_stack": 1.36}, {"atom": "Al129", "bonds_angstrom": {"O213": 1.752, "O249": 1.791, "O115": 1.8}, "bond_angles_degrees": [109.0, 110.8, 122.6], "iao_charge": 1.11, "iao_charge_in_the_clean_stack": 1.37}, {"atom": "Al155", "bonds_angstrom": {"O119": 1.79, "O219": 1.871, "O127": 1.897, "O186": 1.9, "O206": 1.995}, "iao_charge": 1.31, "iao_charge_in_the_clean_stack": 1.33}, {"atom": "Al140", "bonds_angstrom": {"O243": 1.73, "O234": 1.744, "O123": 1.758, "O220": 1.781}, "bond_angles_degrees": [90.6, 100.4, 112.2, 112.5, 113.3, 122.5], "iao_charge": 1.36, "iao_charge_in_the_clean_stack": 1.33}, {"atom": "O215", "bonds_angstrom": {"Al167": 1.786, "Al148": 1.805, "Al178": 1.928}, "bond_angles_degrees": [90.7, 96.0, 142.8], "iao_charge": -0.91, "iao_charge_in_the_clean_stack": -0.91}, {"atom": "Al151", "bonds_angstrom": {"O246": 1.751, "O206": 1.775, "O236": 1.822, "O194": 1.898}, "bond_angles_degrees": [85.2, 100.4, 100.7, 109.6, 115.3, 145.6], "iao_charge": 1.32, "iao_charge_in_the_clean_stack": 1.32}, {"atom": "O219", "bonds_angstrom": {"Al132": 1.833, "Al155": 1.871, "Al167": 1.913}, "bond_angles_degrees": [105.5, 118.2, 132.3], "iao_charge": -0.86, "iao_charge_in_the_clean_stack": -0.89}], "distances_across_the_defect_angstrom": {"Al167–Al129": 3.16, "Al167–Al155": 3.25, "Al129–Al155": 3.82}, "new_bonds_angstrom": {"Al133–O222": 2.14, "Al150–O224": 2.05, "Al151–O194": 1.9, "Al155–O206": 1.99, "Al167–O219": 1.91, "Al178–O215": 1.93}, "broken_bonds_angstrom": {"Al140–O215": 3.1, "Al151–O219": 2.93}, "largest_move_of_a_host_atom_angstrom": {"within 5 Å": 1.06, "beyond": 0.64}, "hirshfeld_spins": {"Al129": 0.35, "Al167": 0.16, "O219": 0.11, "O213": 0.06}, "hyperfine_couplings_MHz": [{"atom": "Al129", "isotope": "Al-27", "isotropic": 629.2, "principal_values": [598.6, 599.3, 689.7]}, {"atom": "O219", "isotope": "O-17", "isotropic": -119.5, "principal_values": [-151.5, -103.6, -103.4]}, {"atom": "Al167", "isotope": "Al-27", "isotropic": 112.5, "principal_values": [103.1, 104.0, 130.3]}, {"atom": "O213", "isotope": "O-17", "isotropic": -73.4, "principal_values": [-88.0, -66.7, -65.4]}], "localised_orbitals": [{"eV": 2.11, "spin": "up", "filling": 1.0, "share_on_the_near_atoms": 0.91, "largest_shares": {"Al129": 0.36, "Al167": 0.14, "O219": 0.14, "O213": 0.07}}, {"eV": 4.35, "spin": "down", "filling": 0.0, "share_on_the_near_atoms": 0.46, "largest_shares": {"Al129": 0.15, "Al167": 0.07, "O219": 0.06, "O213": 0.03}}], "included_correction_for_periodic_images_eV": 0.11, "near_atoms_angstrom": {"O219": [0.36, 0.65, -1.35], "Al167": [1.43, -0.62, -0.4], "Al129": [-0.4, 1.2, 1.43], "Al155": [-1.24, 0.04, -2.12], "Al132": [0.9, 2.3, -0.77], "O186": [-2.17, -1.11, -0.94], "O242": [1.96, -1.23, 1.22], "O215": [-2.07, -1.4], "O213": [0.57, 2.76], "O115": [-2.2, 1.23, 1.47], "O249": [0.2, 2.79, 0.87], "O119": [-2.15, 1.43, -1.45], "O209": [2.89, -0.23, -1.41], "Al166": [0.98, -1.26, 2.91], "O116": [2.61, 2.05, -0.47], "Al158": [-3.22, 1.45, -0.05], "O127": [-1.26, -1.6, -3.07], "Al148": [0.09, -2.76, -2.67], "Al178": [2.58, -1.54, -2.59], "O206": [-0.9, 0.92, -3.88], "O220": [0.99, 3.62, -1.89], "Al151": [0.78, 1.42, -4.14], "O246": [2.4, 1.43, -3.48], "O123": [0.18, -5.08, 0.04], "O243": [0.73, -4.46, -2.73], "Al140": [1.34, -5.17, -1.27], "O236": [0.56, 3.2, -4.49], "O194": [1.53, 0.41, -5.56], "O234": [3.04, -4.87, -1.05]}}, "change of HSE06's formation energy in a cell of twice the area, eV": 0.08, "higher_forms_without_the_electronic_search": {"r²SCAN": [{"eV_higher": 0.2, "net_spin_moment_mu_B": 1, "new_bonds_angstrom": {"Al150–O224": 2.12, "Al151–O194": 2.1, "Al155–O206": 1.92, "Al178–O215": 2.01}, "broken_bonds_angstrom": {"Al140–O215": 3.04}}]}}, {"charge": "0", "formation_energy_eV": {"HSE06": 6.01, "HISS": 6.71, "r²SCAN": 6.37}, "in_HSE06": {"net_spin_moment_mu_B": 0, "atoms": [{"atom": "Al167", "bonds_angstrom": {"O242": 1.809, "O215": 1.813, "O209": 1.857, "Al129": 2.787}, "bond_angles_degrees": [86.0, 89.9, 105.5, 110.2, 129.8, 133.5], "iao_charge": 0.98, "iao_charge_in_the_clean_stack": 1.36}, {"atom": "Al129", "bonds_angstrom": {"O213": 1.78, "O249": 1.818, "O115": 1.861, "Al167": 2.787}, "bond_angles_degrees": [89.0, 103.8, 106.6, 111.3, 113.8, 131.3], "iao_charge": 0.96, "iao_charge_in_the_clean_stack": 1.37}, {"atom": "Al155", "bonds_angstrom": {"O119": 1.792, "O219": 1.876, "O127": 1.898, "O206": 1.923, "O186": 1.979}, "iao_charge": 1.32, "iao_charge_in_the_clean_stack": 1.33}, {"atom": "Al140", "bonds_angstrom": {"O243": 1.731, "O234": 1.747, "O220": 1.756, "O123": 1.758}, "bond_angles_degrees": [90.9, 100.2, 110.7, 112.7, 114.4, 122.4], "iao_charge": 1.36, "iao_charge_in_the_clean_stack": 1.33}, {"atom": "O215", "bonds_angstrom": {"Al148": 1.811, "Al167": 1.813, "Al178": 1.923}, "bond_angles_degrees": [92.9, 95.0, 147.2], "iao_charge": -0.91, "iao_charge_in_the_clean_stack": -0.91}], "distances_across_the_defect_angstrom": {"Al167–Al129": 2.79, "Al167–Al155": 3.48, "Al129–Al155": 3.85}, "new_bonds_angstrom": {"Al129–Al167": 2.79, "Al133–O222": 2.14, "Al150–O224": 2.14, "Al151–O194": 2.05, "Al155–O206": 1.92, "Al178–O215": 1.92}, "broken_bonds_angstrom": {"Al140–O215": 3.13}, "largest_move_of_a_host_atom_angstrom": {"within 5 Å": 0.82, "beyond": 0.69}, "localised_orbitals": [{"eV": 1.41, "spin": "both", "filling": 1.0, "share_on_the_near_atoms": 0.92, "largest_shares": {"Al129": 0.29, "Al167": 0.26, "O219": 0.07, "Al132": 0.05}}], "included_correction_for_periodic_images_eV": 0.0, "near_atoms_angstrom": {"Al167": [1.43, -0.61, -0.23], "Al129": [-0.23, 1.08, 1.25], "O219": [0.41, 0.97, -2.11], "Al132": [0.92, 2.24, -0.87], "O186": [-2.18, -1.05, -1.04], "Al155": [-1.24, 0.11, -2.34], "O215": [1.12, -2.01, -1.33], "O115": [-2.09, 1.14, 1.4], "O242": [-1.32, 1.31], "O213": [0.59, 0.54, 2.73], "O249": [0.23, 2.78, 0.81], "O119": [-2.1, 1.45, -1.51], "O209": [2.84, -0.19, -1.36], "Al166": [1.04, -1.31, 2.94], "O116": [2.65, 2.11, -0.51], "Al158": [-3.13, 1.41, -0.09], "O127": [-1.25, -1.61, -3.15], "Al148": [0.08, -2.73, -2.63], "Al178": [2.55, -1.52, -2.52], "O220": [1.03, 3.68, -1.88], "O206": [-1.02, 0.88, -4.09], "O123": [0.21, -5.05, 0.05], "O243": [0.73, -4.42, -2.71], "Al140": [1.37, -5.13, -1.27], "O234": [3.08, -4.86, -1.03]}}, "change of HSE06's formation energy in a cell of twice the area, eV": 0.04, "higher_forms_without_the_electronic_search": {"r²SCAN": [{"eV_higher": 0.47, "net_spin_moment_mu_B": 0, "new_bonds_angstrom": {"O116–Al167": 2.07, "Al129–Al167": 2.63, "Al133–O222": 1.98, "Al150–O224": 2.14, "Al151–O194": 2.03, "Al155–O206": 1.91, "Al178–O215": 1.78}, "broken_bonds_angstrom": {"Al167–O215": 3.17, "Al176–O207": 2.48, "Al178–O222": 2.98}}, {"eV_higher": 0.61, "net_spin_moment_mu_B": 0}, {"eV_higher": 1.09, "net_spin_moment_mu_B": 0, "new_bonds_angstrom": {"Al129–Al167": 2.68, "Al129–O186": 1.86, "Al133–O222": 2.13, "Al143–O246": 2.26, "Al148–O221": 1.97, "Al150–O224": 2.11, "Al151–O194": 2.01, "Al155–O206": 1.8, "Al170–O185": 1.99, "Al178–O215": 1.9}, "broken_bonds_angstrom": {"Al129–O249": 2.5, "Al131–O186": 3.27, "Al140–O215": 3.0, "Al155–O186": 3.09, "Al159–O185": 2.7}}]}}], "to_add_to_HSE06's_formation_energies_eV": {"with O from amorphous Al₂O₃ that is in equilibrium with the element Al": -5.0}, "charges_tried_and_not_held": {"r²SCAN": {"−1": "an electron lay in the stack's own empty states, wholly or in part", "−2": "an electron lay in the stack's own empty states, wholly or in part"}}, "agreement_of_the_functionals": {"formation_energies_of_one_sign": "2 of 3"}, "run_times": ["r²SCAN relaxation in our DFT code, 23 runs (252 to 253 atoms): 73 to 715 s each on 16 vCPUs (AMD EPYC, Intel Xeon, Intel Xeon 6975P-C, Intel Xeon Platinum 8488C).", "search of the defect's forms with the learned potential PET-MAD, 2 runs (252 atoms): 282 to 319 s each on 16 vCPUs (AMD EPYC).", "r²SCAN single point with a search for lower states in our DFT code, 5 runs (252 to 253 atoms): 106 to 274 s each on 16 vCPUs (AMD EPYC, AMD EPYC 9755, Intel Xeon, Intel Xeon 6975P-C).", "r²SCAN rough single points on the proposed forms in our DFT code, 2 runs (252 atoms): 127 to 159 s each on 16 vCPUs (AMD EPYC, Intel Xeon 6975P-C).", "relaxations with a learned potential, and not DFT, 6 runs (252 atoms): 9 to 17 s each on one shared H100.", "HSE06 relaxation in our DFT code, 4 runs (252 to 253 atoms): 286 to 1,313 s each on 16 vCPUs (AMD EPYC, AMD EPYC 9755, Intel Xeon).", "HSE06 single point with a search for lower states in our DFT code (253 atoms): 45 s on one H200.", "HSE06 single point with a search for lower states in our DFT code, 5 runs (252 atoms): 525 to 1,243 s each on 32 vCPUs (AMD EPYC, AMD EPYC 9755, Intel Xeon).", "HISS single point with a search for lower states in our DFT code, 3 runs (252 atoms): 595 to 665 s each on 32 vCPUs (AMD EPYC).", "HISS single point with a search for lower states in our DFT code (253 atoms): 56 s on one H200.", "TASK single point with a search for lower states in our DFT code, 4 runs (252 to 253 atoms): 144 to 267 s each on 16 vCPUs (AMD EPYC, Intel Xeon, Intel Xeon 6975P-C).", "HSE06 relaxation in our DFT code (506 atoms): 1,159 s on 60 vCPUs (Intel Xeon).", "HSE06 relaxation in our DFT code, 3 runs (505 atoms): 41 to 78 s each on one H100."]}